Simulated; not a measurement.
{"material": "amorphous SiO₂/largely crystalline HfO₂ with an oxide layer of 50% Ca and 50% Sm", "family": "dipole layers between amorphous silica and largely crystalline hafnia", "design": {"dopant": "Sm", "codopant": "Ca", "share": 50}, "added_cations_1e14_per_cm2": {"Ca": 3.63, "Sm": 3.63}, "method": "Learned potentials made this structure. NEP89 quenched the two films, and PET-MAD relaxed them, and then, with every mass set to 25 u, melted the middle of the stack at 5000 K, held it at 3200 K for 4.5 ps, cooled it to 1400 K in 9 ps and then to 100 K, and relaxed it. r²SCAN in our DFT code at 500 eV (PAW, Γ point, dipole correction) then relaxed it for up to 12 steps, towards 0.12 eV/Å. Atoms tagged 0 stayed where the potentials put them, and those tagged 2 moved as one body. The undoped stacks' and crystalline oxides' values were calculated beforehand in our DFT code, with the same PAW files. A threshold shift is the vacuum step of a blank, which is the same stack with a layer of HfO₂, less this stack's. The learned potential is poor for open 4f shells, so it melted Y in place of Sm, and only the DFT relaxation tells the two apart. There Sm is trivalent, with its 4f electrons held in the core, so their levels are left out of the gap.", "check_against_measurements": "This method missed its check: for six elements, differences between mean shifts were 0.32 V off, where 0.25 was allowed and predicting no change gives 0.44. That supports a large change's direction, and not its size. The other quantities are unchecked. No measured shift was compared for Ca. No measured shift was compared for Sm.", "limits": "There is no silicon channel, gate metal or fixed charge, and the layer was put at the interface by hand. The potentials have no explicit long-range electrostatics. PET-MAD's energies favour large dipoles more than r²SCAN's do, so it probably exaggerates differences between layers. The slab's free faces can set its gap. The melt's height is fixed by an assumed volume for each oxide, which the added thickness mostly repeats.", "note": "This is one small glass. Its step scatters from glass to glass by 0.6 to 1.2 V, depending on the layer, so only the mean of many is a prediction. A state's shares are as our DFT code divides it among the atoms, and another division would give other shares.", "caution": "Some of these results are doubtful; see the notes after them.", "zero_of_the_shifts": "The blank only adds HfO₂ to HfO₂, which should shift nothing, yet its vacuum step lies 0.26 ± 0.05 V from that of the stack with no layer, for an unknown cause. So the zero of these shifts is unsure by about that much, and those from the blank were mostly more negative than the measured ones.", "threshold_shift_of_all_cells_V": {"mean": -0.645, "standard_error": 0.078, "cells": 128, "mean_from_the_stack_with_no_layer": -0.38}, "r2SCAN": {"vacuum_step_hafnia_less_silica_eV": -2.0, "slab_gap_eV": 4.149, "highest_filled_state_shares": {"O": 0.95, "Si": 0.01, "Hf": 0.03, "Sm": 0.02, "Ca": 0.0}, "lowest_empty_state_shares": {"O": 0.4, "Si": 0.0, "Hf": 0.59, "Sm": 0.0, "Ca": 0.01}, "threshold_shift_V": 0.34, "largest_force_left_eV_per_angstrom": 0.114, "dopants": {"Ca": {"effective_coordination_number": 5.48, "oxygen_bond_angstrom": 2.365, "share_of_its_oxygens_on_Si": 0.35, "share_of_its_oxygens_on_Hf": 0.8}, "Sm": {"effective_coordination_number": 4.95, "oxygen_bond_angstrom": 2.317, "share_of_its_oxygens_on_Si": 0.48, "share_of_its_oxygens_on_Hf": 0.62}}, "Si_O_Si_bridges": 41, "oxygens_on_one_Si": 14, "O_O_bonds": 0}, "structure_from_the_learned_potentials": {"cell_angstrom": [10.5, 10.5, 29.0], "elements": "O O O O O O Si O O O O Si O Si O O O O O O Si Si O O O Si O O Si Si O O Si O O O Si Si O O O Si O Si O Si O O O O O Si Si Si O O Si Si O Si O Si O Si O O O Si O O O Si O Hf Hf O O Hf O Hf Hf O O Hf O O Hf O O O O O Hf Hf Hf O O O O O O Hf O Hf O O O Hf O Hf O Hf Hf Hf O O Hf O O O O O O Hf O O O O O O O O Hf O O O Hf Hf O O Hf Hf O O Sm O O O O O Sm Ca Ca O O O O Ca O Sm Ca Sm", "tags": "011100101001001010101011100101000010110010110100011001110010010011011101122211221122222221111111222122221222111221111121211112221121122121222111111111111111111111", "positions_angstrom": [[5.513, 0.102, 5.633], [9.67, 0.935, 10.126], [4.752, 6.497, 12.927], [5.914, 7.015, 10.523], [1.048, 9.253, 6.396], [4.401, 6.578, 8.521], [4.399, 3.458, 9.805], [0.268, 1.223, 5.592], [5.741, 9.677, 12.494], [9.171, 1.807, 7.578], [7.974, 6.078, 5.464], [6.948, 5.469, 16.25], [6.774, 4.021, 6.442], [9.333, 6.546, 8.205], [8.825, 2.838, 12.036], [2.059, 8.61, 8.71], [8.124, 0.314, 12.114], [5.366, 3.629, 8.524], [9.531, 6.586, 9.786], [2.837, 3.448, 9.083], [4.983, 7.744, 9.446], [8.251, 4.642, 6.242], [4.867, 4.664, 10.888], [9.75, 6.431, 12.269], [6.77, 7.081, 16.538], [6.03, 10.327, 8.647], [4.247, 4.987, 6.479], [6.434, 10.413, 10.198], [10.263, 1.562, 8.73], [2.226, 8.74, 10.303], [8.074, 7.434, 7.651], [4.642, 2.486, 6.224], [9.298, 1.867, 5.958], [9.106, 3.44, 5.52], [1.267, 7.611, 10.982], [2.879, 0.58, 6.132], [7.075, 9.742, 11.593], [2.606, 2.908, 12.993], [4.71, 0.629, 8.106], [7.489, 8.835, 5.537], [9.598, 2.486, 14.988], [4.408, 0.924, 6.516], [3.882, 8.489, 10.403], [0.321, 1.749, 14.163], [7.22, 0.104, 7.593], [5.604, 5.896, 11.65], [5.75, 8.758, 8.41], [9.016, 5.047, 7.631], [2.831, 7.26, 6.576], [2.076, 2.825, 11.453], [1.214, 3.093, 13.847], [1.318, 0.357, 6.512], [1.547, 7.996, 7.303], [1.555, 3.601, 10.107], [7.866, 8.305, 11.534], [1.067, 5.071, 10.637], [7.268, 7.373, 6.217], [4.265, 6.544, 6.899], [8.353, 5.043, 15.533], [5.257, 3.793, 6.911], [1.049, 0.831, 8.049], [8.249, 7.058, 12.546], [5.643, 7.14, 6.257], [7.098, 10.354, 5.981], [4.625, 2.103, 10.602], [2.119, 10.154, 10.994], [0.276, 7.023, 7.585], [9.299, 1.344, 11.694], [8.065, 7.606, 14.034], [0.317, 2.995, 9.293], [8.124, 0.929, 5.32], [0.188, 6.403, 10.918], [5.602, 4.615, 20.049], [0.291, 1.826, 23.25], [0.292, 7.081, 23.248], [5.544, 2.98, 23.671], [4.185, 7.486, 15.734], [5.288, 3.247, 18.374], [9.046, 8.231, 23.672], [9.043, 9.666, 22.144], [0.359, 9.178, 19.193], [5.518, 9.912, 15.601], [2.037, 8.229, 23.674], [7.291, 7.083, 23.253], [7.291, 0.577, 21.663], [3.791, 0.577, 21.661], [2.042, 4.415, 22.151], [5.542, 8.23, 23.68], [9.042, 5.789, 23.621], [5.92, 7.087, 19.202], [5.72, 4.944, 15.314], [1.784, 4.444, 19.985], [6.908, 0.763, 16.101], [3.907, 5.622, 14.591], [5.202, 8.491, 17.295], [6.878, 9.621, 17.771], [7.295, 3.303, 21.856], [3.792, 5.828, 21.666], [0.295, 5.82, 21.668], [5.416, 2.057, 16.799], [0.293, 3.294, 21.859], [3.791, 7.079, 23.252], [5.539, 0.539, 23.618], [2.041, 9.664, 22.143], [5.813, 1.722, 19.515], [0.292, 8.544, 21.85], [2.045, 5.787, 23.622], [5.543, 4.42, 22.147], [8.236, 1.433, 18.024], [3.837, 0.394, 19.477], [1.056, 0.879, 15.351], [5.541, 9.668, 22.149], [9.046, 4.418, 22.15], [7.44, 5.78, 19.486], [2.769, 3.137, 16.221], [9.014, 6.873, 18.991], [2.124, 3.674, 17.982], [5.458, 9.756, 20.03], [2.04, 2.976, 23.679], [3.306, 1.493, 13.451], [3.792, 3.302, 21.862], [0.997, 5.468, 17.608], [0.459, 0.532, 18.419], [4.175, 6.211, 19.58], [3.887, 4.87, 18.126], [9.041, 0.536, 23.616], [3.793, 8.551, 21.863], [0.291, 0.57, 21.665], [9.073, 4.438, 20.035], [9.029, 9.818, 19.995], [7.291, 5.829, 21.668], [0.297, 8.587, 17.268], [10.029, 1.169, 16.818], [9.042, 2.978, 23.676], [5.54, 5.788, 23.621], [3.645, 7.659, 18.343], [7.292, 1.833, 23.246], [0.222, 5.799, 19.485], [7.291, 8.551, 21.862], [2.041, 0.534, 23.615], [3.791, 1.829, 23.247], [7.226, 0.214, 19.397], [2.145, 9.891, 20.033], [1.316, 7.395, 19.518], [3.558, 1.194, 15.795], [6.83, 1.874, 14.521], [8.75, 10.437, 15.852], [10.499, 0.982, 12.787], [7.155, 5.728, 12.312], [0.245, 2.965, 17.645], [4.037, 0.39, 11.616], [5.835, 8.214, 14.163], [0.251, 4.511, 15.576], [2.031, 5.971, 15.142], [3.854, 10.177, 17.592], [6.867, 4.702, 17.755], [3.561, 4.117, 13.363], [8.749, 8.232, 16.222], [3.379, 2.287, 18.84], [2.048, 7.305, 16.895], [10.131, 2.181, 19.788], [7.801, 3.532, 13.809]]}, "structure_after_r2SCAN": {"cell_angstrom": [10.5, 10.5, 29.0], "elements": "O O O O O O Si O O O O Si O Si O O O O O O Si Si O O O Si O O Si Si O O Si O O O Si Si O O O Si O Si O Si O O O O O Si Si Si O O Si Si O Si O Si O Si O O O Si O O O Si O Hf Hf O O Hf O Hf Hf O O Hf O O Hf O O O O O Hf Hf Hf O O O O O O Hf O Hf O O O Hf O Hf O Hf Hf Hf O O Hf O O O O O O Hf O O O O O O O O Hf O O O Hf Hf O O Hf Hf O O Sm O O O O O Sm Ca Ca O O O O Ca O Sm Ca Sm", "tags": "011100101001001010101011100101000010110010110100011001110010010011011101122211221122222221111111222122221222111221111121211112221121122121222111111111111111111111", "positions_angstrom": [[5.513, 0.102, 5.633], [9.672, 0.853, 10.064], [4.617, 6.391, 12.888], [5.884, 7.045, 10.534], [1.048, 9.253, 6.396], [4.401, 6.578, 8.521], [4.392, 3.46, 9.793], [0.268, 1.223, 5.592], [5.789, 9.5, 12.463], [9.171, 1.807, 7.578], [7.974, 6.078, 5.464], [6.76, 5.438, 16.009], [6.774, 4.021, 6.442], [9.333, 6.546, 8.205], [8.789, 2.771, 11.858], [2.059, 8.61, 8.71], [8.12, 0.244, 12.081], [5.366, 3.629, 8.524], [9.531, 6.551, 9.785], [2.837, 3.448, 9.083], [4.966, 7.755, 9.438], [8.251, 4.642, 6.242], [4.857, 4.675, 10.834], [9.724, 6.345, 12.261], [6.573, 7.045, 16.301], [6.03, 10.327, 8.647], [4.247, 4.987, 6.479], [6.418, 10.399, 10.206], [10.263, 1.562, 8.73], [2.198, 8.717, 10.306], [8.074, 7.434, 7.651], [4.642, 2.486, 6.224], [9.298, 1.867, 5.958], [9.106, 3.44, 5.52], [1.251, 7.572, 10.98], [2.879, 0.58, 6.132], [7.098, 9.651, 11.555], [2.409, 2.883, 12.854], [4.71, 0.629, 8.106], [7.489, 8.835, 5.537], [9.352, 2.445, 14.788], [4.408, 0.924, 6.516], [3.855, 8.479, 10.396], [0.146, 1.769, 14.039], [7.22, 0.104, 7.593], [5.52, 5.908, 11.626], [5.75, 8.758, 8.41], [9.016, 5.047, 7.631], [2.831, 7.26, 6.576], [1.908, 2.668, 11.336], [1.018, 3.119, 13.712], [1.318, 0.357, 6.512], [1.547, 7.996, 7.303], [1.518, 3.58, 10.048], [7.944, 8.252, 11.424], [1.07, 5.037, 10.637], [7.268, 7.373, 6.217], [4.265, 6.544, 6.899], [8.153, 5.003, 15.307], [5.257, 3.793, 6.911], [1.049, 0.831, 8.049], [8.234, 7.03, 12.486], [5.643, 7.14, 6.257], [7.098, 10.354, 5.981], [4.636, 2.135, 10.627], [2.08, 10.114, 11.019], [0.276, 7.023, 7.585], [9.271, 1.267, 11.601], [8.024, 7.607, 13.956], [0.27, 3.02, 9.23], [8.124, 0.929, 5.32], [0.182, 6.36, 10.915], [5.406, 4.638, 19.786], [0.054, 1.864, 22.975], [0.055, 7.119, 22.973], [5.307, 3.018, 23.396], [3.993, 7.375, 15.628], [5.089, 3.292, 18.084], [8.808, 8.269, 23.398], [8.805, 9.704, 21.869], [0.139, 9.347, 18.995], [5.262, 9.814, 15.362], [1.799, 8.267, 23.399], [7.054, 7.121, 22.978], [7.054, 0.615, 21.388], [3.554, 0.615, 21.386], [1.805, 4.453, 21.876], [5.305, 8.268, 23.405], [8.805, 5.827, 23.346], [5.718, 7.126, 18.907], [5.533, 4.869, 15.125], [1.513, 4.447, 19.654], [6.621, 0.698, 15.685], [3.587, 5.428, 14.538], [4.993, 8.455, 17.122], [6.677, 9.667, 17.519], [7.058, 3.341, 21.581], [3.554, 5.866, 21.391], [0.058, 5.858, 21.393], [5.364, 2.068, 16.558], [0.056, 3.332, 21.584], [3.554, 7.117, 22.977], [5.302, 0.577, 23.343], [1.803, 9.702, 21.868], [5.494, 1.761, 19.265], [0.054, 8.582, 21.575], [1.807, 5.825, 23.347], [5.306, 4.458, 21.872], [8.138, 1.526, 17.962], [3.633, 0.452, 19.199], [0.899, 0.961, 15.26], [5.304, 9.706, 21.874], [8.808, 4.456, 21.875], [7.223, 5.792, 19.203], [2.812, 3.638, 15.826], [8.756, 6.853, 18.562], [1.926, 3.843, 17.625], [5.218, 9.791, 19.756], [1.802, 3.014, 23.404], [3.125, 1.522, 13.406], [3.555, 3.34, 21.587], [0.774, 5.587, 17.314], [0.289, 0.708, 18.283], [3.981, 6.264, 19.345], [3.714, 4.928, 17.926], [8.803, 0.574, 23.342], [3.555, 8.589, 21.588], [0.054, 0.608, 21.39], [8.845, 4.508, 19.768], [8.764, 9.808, 19.738], [7.053, 5.867, 21.394], [0.016, 8.881, 17.057], [9.789, 1.183, 16.644], [8.805, 3.016, 23.401], [5.303, 5.826, 23.346], [3.39, 7.693, 18.174], [7.055, 1.871, 22.971], [-0.022, 5.885, 19.179], [7.054, 8.589, 21.587], [1.803, 0.572, 23.34], [3.554, 1.867, 22.972], [7.012, 0.282, 19.13], [1.956, 9.945, 19.788], [0.998, 7.503, 19.231], [3.303, 1.318, 15.714], [6.448, 1.741, 14.083], [8.501, 10.489, 15.652], [10.457, 0.924, 12.698], [7.09, 5.741, 12.269], [0.119, 3.045, 17.24], [4.072, 0.34, 11.639], [5.705, 7.985, 14.082], [-0.039, 4.645, 15.244], [1.734, 6.096, 14.837], [3.635, 10.136, 17.371], [6.679, 4.683, 17.52], [3.324, 4.149, 13.069], [8.499, 8.292, 16.167], [3.135, 2.257, 18.224], [1.799, 7.519, 16.579], [9.945, 2.383, 19.474], [7.531, 3.494, 13.508]]}, "notes_on_the_results": {"known_limit": "Where our DFT code holds a lanthanide's 4f shell in the core, it uses pslibrary's PAW files with an added f projector. That projector was set by agreement with VASP, so a repeat in VASP isn't wholly independent. "}, "run_times": ["melt and quench of 2 cells with the learned potential PET-MAD, 64 runs (162 atoms): 2,143 to 5,808 s each on 4 vCPUs (AMD EPYC, Intel Xeon).", "r²SCAN relaxation in our DFT code, 128 runs (162 atoms): 126 to 911 s each on 16 vCPUs (AMD EPYC, Intel Xeon).", "HSE06 single point in our DFT code, 4 runs (162 atoms): 661 to 1,191 s each on 16 vCPUs (AMD EPYC, Intel Xeon)."]}